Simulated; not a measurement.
{"formula": "ScRu2Al", "space_group": "P4/mmm", "property": "orbital make-up of the electronic states", "method": {"name": "r²SCAN, with Löwdin's projections of the states", "program": "our DFT code", "known_error": "In our tests on 61 crystals, our DFT code and VASP agreed within 0.05 eV on a centre and 1 point on a share nine times in ten, but another choice of orbitals often changes a share by 10 to 60% of itself, and typically moves a centre by 0.1 eV, or by 0.3 for an early metal's d and 0.7 for a metal's p."}, "notes": ["Our DFT code projects the states on free atoms' orbitals, made orthogonal by Löwdin's method, and our own script averages over energy, so counts and shares are approximate.", "A shell's centre is the mean energy of the middle 80% of its filled states, over all its element's atoms, and its marks are the means around their 10% and 90% points. Its count includes its share of the bonds, so a formally empty shell has one too.", "Energies are from the Fermi level, and states are counted down to −12 eV, or −17 for Sc 3d and Al 3p. A shell may have gaps between its marks, so its centre is a mean and needn't be a level. Weight in a distant band can pull a mark far out, and the centre too.", "Densities of states are of both spins, and are converged to about 5%, except beside narrow peaks and in dips. Those at the Fermi level are averaged over about 0.1 eV, so beside a steep edge they take in its tail.", "The rest of the states lies in shells that aren't named, such as most elements' outer s, or in no orbital, as between the atoms. Most metals' empty p shells aren't projected on, so their neighbours' counts and shares take in part of that weight.", "The d shell of Sc is wide enough to take in part of the neighbours' states, so its weight in the filled states and at the Fermi level can be too high."], "caution": "The crystal's structure or ground state is in some doubt; see the notes after the results.", "structure": {"cell": {"a": 4.336, "c": 3.136}, "sites": [["Sc", "1a", 0, 0, 0], ["Ru", "2e", 0, 0.5, 0.5], ["Al", "1c", 0.5, 0.5, 0]], "relaxed_in": "r²SCAN", "starting_structure": "a calculated one from the Alexandria database"}, "values": {"filled_shells": {"Sc 3d": {"electrons_per_atom": 1.8, "centre_eV": -2.17, "lower_mark_eV": -4.1, "upper_mark_eV": -0.6}, "Ru 4d": {"electrons_per_atom": 7.5, "centre_eV": -1.84, "lower_mark_eV": -3.6, "upper_mark_eV": -0.4}, "Al 3p": {"electrons_per_atom": 2.1, "centre_eV": -2.87, "lower_mark_eV": -5.2, "upper_mark_eV": -0.7}}, "states_at_the_fermi_level_per_eV_per_atom": 0.87, "mean_states_per_eV_per_atom_in_ranges_from_the_fermi_level": {"−1.5 to 0 eV": 1.35, "−0.3 to 0 eV": 1.0, "0 to 0.3 eV": 0.64, "0 to 1.5 eV": 0.33}, "shares_at_the_fermi_level_percent": {"Ru 4d": 78, "Al 3p": 7, "Sc 3d": 7, "the rest": 9}, "states_at_the_fermi_level_per_eV_per_atom_of_its_element": {"Sc 3d": 0.23, "Ru 4d": 1.35, "Al 3p": 0.25}}, "ground_state": {"method": "r²SCAN", "program": "our DFT code", "energy_above_hull_meV_per_atom": 8, "magnetic_order": "none"}, "notes_on_the_results": {"notes": ["Within 1.5 eV of the Fermi level the density of states, per eV and atom and averaged over about 0.1 eV, is highest (1.77) at −1.00 eV. It stays above half of that from −2.23 to −0.03 eV, which reaches beyond those 1.5 eV. Within 1.5 eV of the Fermi level it is lowest (0.025) at +1.45 eV.", "The remaining notes are on the crystal's structure and ground state.", "Learned potentials relaxed some other structures of this formula and put them higher, and DFT didn't calculate them, so one may still be lower."]}, "run_times": {"this_property": ["Our DFT code, r²SCAN single point with density of states (4 atoms, 704 k-points, 4,725-point k-mesh for the density of states): 14 s on 4 vCPUs (AMD EPYC)."]}}